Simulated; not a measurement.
{"formula": "Ca4RhGe", "space_group": "C2/c", "property": "magnetic ground state among collinear orders", "method": {"name": "r²SCAN", "program": "dft", "known_error": "On metals with no moment on V to Ni or in an f shell in our tests, it told rightly whether a magnet has a net moment or is an antiferromagnet in 4 of 7, gave moments to 7 of 18 that have no magnetic order, and made weak magnets' moments several times too large. Its competing phases and elements may have used any of our builds. Put on one zero, their energies agreed within 0.13 meV per atom in nine of ten, but about one magnetic run in fifty ended in another state."}, "caution": "Some of these results are doubtful; see the notes after them.", "structure": {"cell": {"a": 9.203, "b": 13.566, "c": 6.383, "beta": 121.66}, "sites": [["Ca", "8f", 0.1223, 0.1751, 0.0855], ["Ca", "8f", 0.2066, 0.4427, 0.279], ["Rh", "4e", 0, 0.0037, 0.25], ["Ge", "4e", 0, 0.6368, 0.25]], "relaxed_in": "r²SCAN", "starting_structure": "a calculated one from the Alexandria database"}, "values": {"magnetic_order": "ferromagnetic", "kind_of_order_is_decided_in_this_method": false, "net_moment_μB_per_formula_unit": 0.41, "magnetisation_T": 0.028, "spin_polarisation_at_fermi_level_percent": -12, "list_of_orders": [{"order": "parallel spins", "energy_meV_per_magnetic_atom": 0}, {"order": "no moments", "energy_meV_per_magnetic_atom": 12.0}]}, "ground_state": {"method": "r²SCAN", "program": "dft", "energy_above_hull_meV_per_atom": 48}, "notes_on_the_results": {"notes": ["By their coarse meshes of k-points, the list's energies can be several meV off.", "The polarisation is averaged over about 0.1 eV, and is negative since it favours the minority spin.", "The magnetic order is undecided, since no order with opposed spins was tried. The values are for parallel spins. The moment lies between the atoms. DFT often gives a metal weak moments that the real one lacks, so this one's may not be real.", "This is the lowest state found from two collinear starts. The list's distances and energies, per Rh, are from rougher runs with fewer k-points, on the structure relaxed from parallel spins. With the two compared states relaxed and with the full k-points, the best other state lies 11.4 meV per Rh higher. Most of the moment lies outside the spheres of the atoms that count as magnetic, so these energies aren't couplings between those atoms' spins."]}}